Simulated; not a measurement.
{"formula": "Sc(TeO3)F", "space_group": "Pnna", "property": "point defect", "of": {"defect": "O vacancy", "site": ["O", "8e", 0.0561, 0.5505, 0.5948]}, "method": {"name": "HSE06 supercell at one k-point, with the atoms held where r²SCAN left them after a search in PBEsol, and corrected for its size", "program": "VASP 6.6.1, with our DFT code for the band gap and the permittivities, and pydefect 0.10.1 for the correction", "known_error": "Seven anion vacancies' levels were 0.5 eV from measured ones on average."}, "notes": ["The remaining notes are on the crystal's structure and ground state.", "The gap in r²SCAN is typically 20 to 30% too narrow, by our tests."], "caution": "Some of these results are doubtful; see the notes after them.", "values": {"host_band_gap_eV": 4.59, "stable_charges": [2, 0, -2], "transition_levels": [{"charges": "+2/0", "above_valence_band_eV": 2.3, "below_conduction_band_eV": 2.29}, {"charges": "0/-2", "above_valence_band_eV": 3.41, "below_conduction_band_eV": 1.18}]}, "structure": {"cell": {"a": 5.796, "b": 22.125, "c": 5.538}, "sites": [["Sc", "4c", 0.25, 0, 0.1776], ["Sc", "4d", 0.072, 0.25, 0.25], ["Te", "8e", 0.2067, 0.6076, 0.8046], ["O", "8e", 0.0455, 0.1606, 0.3508], ["O", "8e", 0.0561, 0.5505, 0.5948], ["O", "8e", 0.1367, 0.5608, 0.0749], ["F", "8e", 0.1849, 0.7315, 0.5019]], "relaxed_in": "r²SCAN", "starting_structure": "a measured one from the Crystallography Open Database"}, "ground_state": {"method": "r²SCAN", "program": "our DFT code", "energy_above_hull_meV_per_atom": 0, "magnetic_order": "none"}, "notes_on_the_results": {"notes": ["Charges from +2 to −2 were calculated, in a supercell of 192 atoms whose images lie 11.6 Å apart. There, at one mean-value k-point, away from Γ, VASP relaxed 14 defect structures with PBEsol, and then, with r²SCAN, the best at each charge that the defect held. A relaxation stops, often at its first step in the second functional, once it is predicted to gain under 4 meV more in the first or 8 meV in the second, and that gain is counted. One that runs out of steps may have up to 50 meV left. The size correction (after Kumagai and Oba) uses a static permittivity taken as 11.1 to 14.3 by axis. In our DFT code's perturbation theory with r²SCAN a polar vibration is too near zero in frequency to fix the permittivity, and that vibration is taken as real and very soft. Of three sites it is on the one that is lowest at a charge of +2, by 0.06 and 0.23 eV in PBEsol. Its other charges were started only there, and on another site its levels may differ.", "VASP then ran HSE06 on five of the defect's structures and on the perfect cell, with the atoms held. Those are the states that were stable in r²SCAN or might become so, and the hybrid hasn't tested any other charge. The valence-band top is the perfect cell's highest level, moved by r²SCAN's step from its k-point to the true top, and the gap of 4.6 eV is HSE06's by our DFT code. These values leave out spin–orbit coupling, which narrows the ground state's gap by 0.02 eV.", "As the Fermi level rises through the gap, the defect's charge goes from +2 to 0, then −2. (+2/0) lies 2.30 eV above the valence-band top and 2.29 eV below the conduction-band bottom. It takes more than one electron at once (negative U), and there the charge +1 lies 0.17 eV higher. (0/−2) lies 3.41 eV above the valence-band top and 1.18 eV below the conduction-band bottom. It takes more than one electron at once (negative U), and there the charge −1 lies 0.34 eV higher.", "Counting from the valence-band top, the study from r²SCAN's energies, in the same gap, has (+2/0) at 2.22 eV; (0/−2) at 3.25 eV.", "At a charge of +2, its nearest Te (at first 1.93 Å away) moves about 0.45 Å outwards, and its 2 nearest Sc (at first 2.15 to 2.19 Å away) move about 0.25 Å outwards. At a charge of 0, its nearest Te (at first 1.93 Å away) moves about 0.35 Å inwards, and its 2 nearest Sc (at first 2.15 to 2.19 Å away) move about 0.15 Å outwards. At a charge of −2, its nearest Te (at first 1.93 Å away) moves about 0.85 Å inwards, and its 2 nearest Sc (at first 2.15 to 2.19 Å away) move about 0.1 Å outwards.", "HSE06 often makes so wide a gap too narrow, by a few tenths of an eV or, in the widest, by over 2 eV, so levels may lie further from one edge or both than is given, and one just inside the true gap may be missed."]}, "run_times": {"this_property": ["Our DFT code, r²SCAN single point (48 atoms, 18 k-points): 24 s on 4 vCPUs (Intel Xeon).", "Our DFT code, HSE06 single point with band energies (48 atoms, 12 k-points, bands at 1 k-point): 3.4 min on 32 vCPUs (Intel Xeon).", "Our DFT code, r²SCAN single point with band energies (48 atoms, 30 k-points, bands at 4 k-points): 24 s on 16 vCPUs (Intel Xeon).", "Our DFT code, r²SCAN DFPT Γ-point phonons, permittivity and Born charges with their ground state (48 atoms, 18 k-points, further k-points of its own for the field's response): 3.6 min on 16 vCPUs (AMD EPYC).", "pydefect, finite-size charge corrections, 19 runs: 2 to 4 s each on 4 vCPUs, summing to 53 s.", "Its runs, timed or not, include those on the perfect crystal, and the semilocal search for the defect's structures."]}}